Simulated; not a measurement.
{"formula": "RbInMo2O8", "space_group": "Pnma", "property": "orbital make-up of the electronic states", "method": {"name": "r²SCAN, with Löwdin's projections of the states", "program": "our DFT code", "known_error": "In our tests on 61 crystals, our DFT code and VASP agreed within 0.05 eV on a centre and 1 point on a share nine times in ten, but another choice of orbitals often changes a share by 10 to 60% of itself, and typically moves a centre by 0.1 eV, or by 0.3 for an early metal's d and 0.7 for a metal's p."}, "notes": ["Our DFT code projects the states on free atoms' orbitals, made orthogonal by Löwdin's method, and our own script averages over energy, so counts and shares are approximate.", "A shell's centre is the mean energy of the middle 80% of its filled states, over all its element's atoms, and its marks are the means around their 10% and 90% points. Its count includes its share of the bonds, so a formally empty shell has one too.", "What a shell has below the lowest energy that is counted, as in the 2s bands of N, O and F, is left out, so its count can be short.", "Energies are from the valence-band top, and states are counted down to −12 eV, or −17 for Rb 4p and In 5s. A shell may have gaps between its marks, so its centre is a mean and needn't be a level. Weight in a distant band can pull a mark far out, and the centre too.", "The shares of the highest filled and the lowest empty state are means over any states that are degenerate with them. Those within 0.3 eV can differ, since a flatter band nearby can outweigh that state.", "The rest of the states lies in shells that aren't named, such as most elements' outer s, or in no orbital, as between the atoms. Most metals' empty p shells aren't projected on, so their neighbours' counts and shares take in part of that weight.", "These states are calculated without spin–orbit coupling, which would split In 5p and Rb 4p.", "The remaining notes are on the crystal's structure and ground state.", "In a wide-gap oxide of Ti, V, Nb, Ta, Mo or W, the gap in r²SCAN is typically 0 to 15% below the measured edge of absorption, by our tests."], "structure": {"cell": {"a": 15.217, "b": 5.863, "c": 8.978}, "sites": [["Rb", "4c", 0.1236, 0.25, 0.0486], ["In", "4c", 0.3871, 0.25, 0.1889], ["Mo", "4c", 0.2163, 0.25, 0.4927], ["Mo", "4c", 0.4663, 0.25, 0.7871], ["O", "4c", 0.1348, 0.25, 0.3615], ["O", "4c", 0.3195, 0.25, 0.3968], ["O", "4c", 0.3651, 0.25, 0.7022], ["O", "4c", 0.4568, 0.25, 0.9828], ["O", "8d", 0.0266, 0.0068, 0.7788], ["O", "8d", 0.2028, 0.502, 0.602]], "relaxed_in": "r²SCAN", "starting_structure": "a measured one from the Crystallography Open Database"}, "values": {"filled_shells": {"Rb 4p": {"electrons_per_atom": 6.0, "centre_eV": -7.98, "lower_mark_eV": -8.0, "upper_mark_eV": -7.9}, "In 5s": {"electrons_per_atom": 0.5, "centre_eV": -5.18, "lower_mark_eV": -5.4, "upper_mark_eV": -2.9}, "In 5p": {"electrons_per_atom": 0.7, "centre_eV": -3.53, "lower_mark_eV": -4.3, "upper_mark_eV": -1.2}, "Mo 4d": {"electrons_per_atom": 3.4, "centre_eV": -3.33, "lower_mark_eV": -4.5, "upper_mark_eV": -2.5}, "O 2p": {"electrons_per_atom": 4.8, "centre_eV": -1.67, "lower_mark_eV": -4.0, "upper_mark_eV": -0.3}}, "shares_within_0.3_eV_of_the_valence_band_top_percent": {"O 2p": 97, "the rest": 2}, "shares_within_0.3_eV_of_the_conduction_band_bottom_percent": {"Mo 4d": 51, "O 2p": 28, "In 5s": 10, "In 5p": 2, "the rest": 9}, "shares_of_the_highest_filled_state_percent": {"O 2p": 98, "the rest": 2}, "shares_of_the_lowest_empty_state_percent": {"Mo 4d": 51, "O 2p": 25, "In 5s": 13, "In 5p": 2, "the rest": 10}}, "ground_state": {"method": "r²SCAN", "program": "our DFT code", "energy_above_hull_meV_per_atom": 0, "magnetic_order": "none"}, "notes_on_the_results": {"notes": ["The highest energy at which Rb 4p holds most of the states is −7.91 eV, and the next band begins 2.45 eV above that."]}, "run_times": {"this_property": ["Our DFT code, r²SCAN single point with density of states (48 atoms, 45 k-points, 280-point k-mesh for the density of states): 2.6 min on 16 vCPUs (AMD EPYC)."]}}